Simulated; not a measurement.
{"formula": "Mg3PtAu2", "space_group": "P4/mmm", "property": "electron–phonon coupling and superconductivity", "method": {"name": "Harmonic phonons and their coupling to the electrons by linear response in PBEsol, with spin–orbit coupling, and then the isotropic Eliashberg equations, with an assumed μ* of 0.13, the conventional value (arXiv:cond-mat/9604124), which we take at the phonons' root mean square energy", "program": "dft", "known_error": "In our tests on 11 heavy superconductors it gave 0.4 to 3.4 times the measured transition temperatures, and typically 0.8 times."}, "notes": ["The mesh of phonons stands for a supercell 13 Å wide. The electrons' smearing of 0.4 eV, with which the phonons were calculated, can hide a weak charge-density wave. For the sums over the Fermi surface, the phonons and their coupling were interpolated onto a much denser mesh.", "The anisotropic transition temperature is from equations that let the gap vary over the Fermi surface, and follow the density of states away from the Fermi level.", "A transition temperature of zero means that none was found down to 0.1 K.", "It's in PBEsol since we don't run r²SCAN's linear response with spin–orbit coupling."], "caution": "Some of these results are doubtful; see the notes after them.", "values": {"electron_phonon_coupling_lambda": 0.36, "lambda_by_the_element_that_moves": {"Mg": 0.06, "Pt": 0.09, "Au": 0.22}, "three_lowest_branches_share_of_lambda_percent": 48, "most_strongly_coupled_share_of_the_zone_that_gives_half_of_lambda_percent": 42, "superconducting_temperature_K": 0.0, "superconducting_temperature_at_other_mu_star_K": {"0.10": 0.16, "0.16": 0}, "superconducting_temperature_anisotropic_K": 0.15, "sommerfeld_coefficient_with_phonon_enhancement_mJ_per_K2_per_mol_of_formula_units": 6.0, "states_of_both_spins_at_fermi_level_per_eV_per_atom": 0.31, "plasma_energy_eV": 7.2, "root_mean_square_fermi_speed_1e6_m_per_s": 1.03, "coupling_weighted_logarithmic_mean_phonon_energy_meV": 7.1, "coupling_weighted_root_mean_square_phonon_energy_meV": 13, "lambda_times_mean_square_phonon_energy_meV2": 63, "phonon_energy_below_which_half_of_lambda_lies_meV": 7.2, "highest_phonon_energy_meV": 38}, "structure": {"cell": {"a": 3.186, "c": 9.939}, "sites": [["Mg", "1a", 0, 0, 0], ["Mg", "2g", 0, 0, 0.3446], ["Pt", "1d", 0.5, 0.5, 0.5], ["Au", "2h", 0.5, 0.5, 0.1731]], "relaxed_in": "r²SCAN", "starting_structure": "a calculated one from the Alexandria database"}, "ground_state": {"method": "r²SCAN", "program": "dft", "energy_above_hull_meV_per_atom": 9, "magnetic_order": "none"}, "notes_on_the_results": {"notes": ["The values aren't for the structure given, but for the one to which it relaxes again in PBEsol without spin–orbit coupling, where its volume is 1.1% smaller.", "With an eighth of the points on the mesh for the Fermi surface, λ comes out 3% higher. The full mesh's density of states is within 3% of the converged one. The phonons' own mesh wasn't refined. At q = (0, 0, 0.5), q = (0.5, 0, 0.5) and q = (0.5, 0.5, 0.5) in the reciprocal axes of the cell that is given, where a distortion would double the primitive cell, the phonons are merely interpolated, so an instability there could be missed."]}, "run_times": {"this_property": ["PBEsol single point, 2 runs (6 atoms): 4 s (100 k-points) and 11 s (864 k-points) on 4 vCPUs (Intel Xeon).", "PBEsol relaxation, 2 runs (6 atoms): 11 s (864 k-points, 4 steps) and 14 s (384 k-points, 6 steps) on 4 vCPUs (Intel Xeon).", "PBEsol+SOC DFPT electron–phonon coupling with its ground state, Boltzmann resistivity and Eliashberg equations (6 atoms, 432 k-points, 16-point q-mesh, 8,192-point fine k- and q-mesh): 79 min on 60 vCPUs (Intel Xeon).", "Together these used 79 vCPU-hours."]}}